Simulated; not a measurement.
{"formula": "Sc5Hf5Sn6", "space_group": "Amm2", "property": "relaxed structure and formation energy", "method": {"name": "r²SCAN", "program": "dft", "known_error": "On alloys and other crystals with few anions or none in our tests, it missed measured formation enthalpies by 0.05 eV per atom and volumes by 1.5% on average. Its competing phases and elements may have used any of our builds. Put on one zero, their energies agreed within 0.13 meV per atom in nine of ten, but about one magnetic run in fifty ended in another state."}, "notes": ["A learned potential took the relaxation's first steps, and DFT finished it. No distortion of lower symmetry was looked for, except any that an order of spins or orbitals brings, so the crystal may be unstable against one.", "The values with spin–orbit coupling rest on a further run, with no atom moved and the spins started along c. All the others leave it out.", "The hull is built from a list of measured and predicted phases of these elements, in the same method. Most of those were relaxed by a learned potential and then loosely by DFT, which in a few left the potential's cell as it was.", "In our tests the cohesive energies of 22 transition metals missed by 0.4 eV per atom on average, and a compound carries its elements' errors in proportion.", "The states at the Fermi level are averaged over about 0.1 eV.", "A label such as Sc1 counts that element's sites, in the structure's order.", "The formation energy is relative to hcp Sc (ferromagnetic in r²SCAN, unlike the real metal; the moments lower that metal by about 40 meV per Sc atom), hcp Hf and grey Sn.", "Our list of phases has no other structure of this formula, so none was compared.", "r²SCAN puts grey tin, the reference for Sn, about 0.1 eV per atom too far below white tin, the metal (against the real difference in Mehl et al., arXiv:2010.07168). So a metal's formation energy can be about 0.1 eV too high for each Sn atom, as our fit to measured intermetallics also finds, with a wide scatter. That changes its energy above the hull only where elemental Sn is a competing phase."], "caution": "Some of these results are doubtful; see the notes after them.", "structure": {"cell": {"a": 5.821, "b": 14.499, "c": 8.414}, "sites": [["Sc", "2a", 0, 0, 0], ["Sc", "8f", 0.2508, 0.1673, 0.2611], ["Hf", "2b", 0.5, 0, 0.5237], ["Hf", "4d", 0, 0.1191, 0.6388], ["Hf", "4e", 0.5, 0.1193, 0.8765], ["Sn", "2a", 0, 0, 0.3659], ["Sn", "2b", 0.5, 0, 0.1514], ["Sn", "4d", 0, 0.1955, 0.9569], ["Sn", "4e", 0.5, 0.1969, 0.5627]], "relaxed_in": "r²SCAN", "before_relaxation": {"source": "a calculated one from the Alexandria database", "space_group": "Amm2", "cell": {"a": 5.831, "b": 14.535, "c": 8.439}, "sites": [["Sc", "2a", 0, 0, 0], ["Sc", "8f", 0.2507, 0.1673, 0.2616], ["Hf", "2b", 0.5, 0, 0.5252], ["Hf", "4d", 0, 0.1188, 0.6398], ["Hf", "4e", 0.5, 0.1188, 0.8763], ["Sn", "2a", 0, 0, 0.3659], ["Sn", "2b", 0.5, 0, 0.1527], ["Sn", "4d", 0, 0.1958, 0.9578], ["Sn", "4e", 0.5, 0.1973, 0.5628]]}}, "values": {"formation_energy_eV_per_atom": -0.564, "energy_above_hull_meV_per_atom": 29, "cohesive_energy_eV_per_atom": 5.03, "band_gap_eV": 0.0, "states_at_fermi_level_per_eV_per_atom": 0.49, "unenhanced_sommerfeld_coefficient_mJ_per_K2_per_mol_of_atoms": 1.15, "density_g_per_cm3": 8.56, "volume_Å3_per_atom": 22.19, "magnetic_order": "antiferromagnetic", "kind_of_order_is_decided_in_this_method": false, "net_moment_μB_per_formula_unit": 0.0, "formation_energy_with_spin_orbit_eV_per_atom": -0.564, "band_gap_with_spin_orbit_eV": 0.0, "states_at_fermi_level_with_spin_orbit_per_eV_per_atom": 0.49, "dimensions_of_bonding": 3, "is_polar": true, "nearest_neighbours_Å": {"Sc–Sn": 2.86, "Hf–Sn": 2.87, "Sc–Sc": 2.9}, "neighbours": {"Sc1": "5 Sn (2 at 2.86, 1 at 3.08 and 2 at 3.18 Å), 6 Hf (2 at 3.50 and 4 at 3.54 Å) and 4 Sc at 3.58 Å", "Sc2": "3 Sc (1 at 2.90, 1 at 2.92 and 1 at 3.58 Å), 6 Sn (1 at 2.95, 1 at 2.96 and 4 at 2.97 Å) and 5 Hf at 3.55 to 3.61 Å", "Hf1": "5 Sn (2 at 2.87, 1 at 3.13 and 2 at 3.20 Å), 6 Hf (2 at 3.44 and 4 at 3.52 Å) and 4 Sc at 3.59 Å", "Hf2": "5 Sn at 2.87 to 3.19 Å, 5 Hf (1 at 3.45, 2 at 3.52 and 2 at 3.53 Å) and 5 Sc (1 at 3.50 and 4 at 3.57 Å)", "Hf3": "5 Sn at 2.87 to 3.19 Å, 4 Hf (1 at 3.44, 1 at 3.46 and 2 at 3.53 Å) and 6 Sc (2 at 3.54, 2 at 3.55 and 2 at 3.61 Å)", "Sn1": "4 Hf (2 at 2.87 and 2 at 3.20 Å), 5 Sc (4 at 2.97 and 1 at 3.08 Å) and 2 Sn at 3.42 Å", "Sn2": "3 Hf (2 at 2.89 and 1 at 3.13 Å), 6 Sc (4 at 2.97 and 2 at 3.18 Å) and 2 Sn at 3.42 Å", "Sn3": "5 Sc (1 at 2.86 and 4 at 2.97 Å), 4 Hf (1 at 2.90, 1 at 3.09 and 2 at 3.19 Å) and 2 Sn at 3.42 Å", "Sn4": "5 Hf (2 at 2.87, 1 at 3.09 and 2 at 3.19 Å), 4 Sc (2 at 2.95 and 2 at 2.96 Å) and 2 Sn at 3.42 Å"}, "lowest_mixture_of_other_formulas": [{"formula": "Hf5Sn3", "space_group": "P6_3/mcm", "share_of_atoms": 0.5, "formation_energy_eV_per_atom": -0.433, "structure_is_from": "the Materials Project"}, {"formula": "Sc5Sn3", "space_group": "P6_3/mcm", "share_of_atoms": 0.5, "formation_energy_eV_per_atom": -0.753, "structure_is_from": "the Materials Project"}], "energy_above_that_mixture_meV_per_atom": 29}, "notes_on_the_results": {"notes": ["The magnetic order is undecided, since the lowest states are too close to rank with confidence. DFT often gives a metal weak moments that the real one lacks, so this one's may not be real."]}, "run_times": {"relaxation_and_ground_state": ["The learned potential PET-MAD, first guess at the structure, which DFT may not use (16 atoms): 9 s on 4 vCPUs (AMD EPYC).", "r²SCAN single point, 2 runs (16 atoms): 41 s (120 k-points, light settings) and 42 s (24 k-points, spin-polarised) on 4 vCPUs (Intel Xeon).", "r²SCAN single point, 32 runs: from 16 s (16 atoms, 120 k-points, spin-polarised, light settings) to 4.2 min (32 atoms, 126 k-points, spin-polarised, light settings) on 16 vCPUs, summing to 53 min.", "r²SCAN relaxation, 2 runs (16 atoms, 120 k-points, 5 steps): 28 s and 62 s (spin-polarised) on 16 vCPUs (Intel Xeon).", "r²SCAN single point with band energies (16 atoms, 240 k-points, bands at 199 k-points, spin-polarised): 3.5 min on 16 vCPUs (Intel Xeon).", "r²SCAN single point with density of states (16 atoms, 60 k-points, 480-point k-mesh for the density of states, spin-polarised): 80 s on 16 vCPUs (Intel Xeon).", "r²SCAN+SOC single point with density of states (16 atoms, 60 k-points, 480-point k-mesh for the density of states): 4.8 min on 16 vCPUs (Intel Xeon).", "Together these used 17 vCPU-hours."]}}